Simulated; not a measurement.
{"series": "Gases splitting across Si–CH₃ in organosilicate glass (SiCOH) with one methyl group to each Si", "what_changes": "the gas", "about": "These values are gathered from the members' own records, and the series may have further members that aren't given here. A pair of members is compared in the methods that have both. The methods disagree on it if two put it in opposite orders, each by more than any stated margin, and it's otherwise too close to tell if one is within that margin. Signs are counted likewise. A percentage is null where the mean size is within the margin. Agreement between methods doesn't show that they're right.", "quantities": [{"quantity": "the lowest top over the free gas, in eV", "methods_and_checks": ["Plane-wave PAW DFT in VASP 6.6.1, at Γ, in periodic amorphous cells with no surface, which a learned potential quenched or annealed and DFT relaxed. The learned potential PET-MAD searched the bonds, and r²SCAN+rVV10 repeated a few. The other methods are single points at its structures. A molecule H–Y splits across a bond M–X, to give M–Y and X–H. It reacts, with no second one to help it, and energies have no zero-point term. A top is a path's highest saddle, and its barrier counts from the lowest minimum found before it, inside the film. A lowest value is among the few bonds that DFT repeated, and a typical one is a mean over about three near the potential's median. Energies over the free gas include the strain of making room in a cell of fixed volume, which a surface would spare, and which can outweigh the bonds' own energies in a dense film or for a large molecule. At a metal, Y usually ends among several cations, of which M is only one and needn't be the nearest, so a film's different bonds can give much the same products. In a silicate X may have no second Si, so that the reaction there cuts no bridge between two Si. These reactions missed our thin check against measurements: the lowest energies of reaction were about 1.1 eV (530%) too low, the measured ones lay between our lowest and typical ones, and one of three orders was wrong. In small molecules all four functionals put such tops about 0.2 eV (15%) under CCSD(T)'s, so their agreement doesn't bound the error. A typical value is also unsure by about 0.2 eV (11 to 27%), from the choice of bonds. In films with a metal, a harder search moved values by up to 0.4 eV (about half their size), and a large molecule's typical ones by far more."], "members": [{"member": "H₂", "r²SCAN+rVV10": 2.77, "r²SCAN": 2.86, "rev-vdW-DF2": 2.75, "PBE0-D3(BJ)": 2.81}, {"member": "NH₃", "note": "Of the 6 bonds studied, the molecule splits at another bond first at 1.", "r²SCAN+rVV10": 1.67, "r²SCAN": 1.86, "rev-vdW-DF2": 1.62, "PBE0-D3(BJ)": 1.73}, {"member": "H₂O", "r²SCAN+rVV10": 1.48, "r²SCAN": 1.64, "rev-vdW-DF2": 1.46, "PBE0-D3(BJ)": 1.61}, {"member": "CH₃OH", "r²SCAN+rVV10": 1.43, "r²SCAN": 1.77, "rev-vdW-DF2": 1.47, "PBE0-D3(BJ)": 1.55}, {"member": "HF", "r²SCAN+rVV10": 1.22, "r²SCAN": 1.35, "rev-vdW-DF2": 1.23, "PBE0-D3(BJ)": 1.43}, {"member": "H₂S", "r²SCAN+rVV10": 1.82, "r²SCAN": 2.12, "rev-vdW-DF2": 1.78, "PBE0-D3(BJ)": 1.86}, {"member": "HCl", "r²SCAN+rVV10": 1.15, "r²SCAN": 1.4, "rev-vdW-DF2": 1.15, "PBE0-D3(BJ)": 1.25}, {"member": "HBr", "r²SCAN+rVV10": 0.98, "r²SCAN": 1.28, "rev-vdW-DF2": 1.0, "PBE0-D3(BJ)": 1.04}], "agreement": {"margin": 0.1, "all methods": {"on_each_member's_sign": {"agree": 8, "disagree": 0}, "on_each_pair's_order": {"agree": 24, "disagree": 0, "too_close_to_tell": 4}}, "r²SCAN against r²SCAN+rVV10": {"on_each_member's_sign": {"agree": 8, "disagree": 0}, "on_each_pair's_order": {"agree": 24, "disagree": 0, "too_close_to_tell": 4}, "mean_difference": 0.22, "mean_absolute_difference_as_percent_of_the_mean_size": 14.1, "mean_absolute_difference_in_changes_between_members_as_percent_of_their_mean_size": 17.8}, "rev-vdW-DF2 against r²SCAN+rVV10": {"on_each_member's_sign": {"agree": 8, "disagree": 0}, "on_each_pair's_order": {"agree": 26, "disagree": 0, "too_close_to_tell": 2}, "mean_difference": -0.0075, "mean_absolute_difference_as_percent_of_the_mean_size": 1.6, "mean_absolute_difference_in_changes_between_members_as_percent_of_their_mean_size": 6.0}, "PBE0-D3(BJ) against r²SCAN+rVV10": {"on_each_member's_sign": {"agree": 8, "disagree": 0}, "on_each_pair's_order": {"agree": 26, "disagree": 0, "too_close_to_tell": 2}, "mean_difference": 0.095, "mean_absolute_difference_as_percent_of_the_mean_size": 6.1, "mean_absolute_difference_in_changes_between_members_as_percent_of_their_mean_size": 10.8}}}, {"quantity": "the barrier at the bond with the lowest top, in eV", "methods_and_checks": ["Plane-wave PAW DFT in VASP 6.6.1, at Γ, in periodic amorphous cells with no surface, which a learned potential quenched or annealed and DFT relaxed. The learned potential PET-MAD searched the bonds, and r²SCAN+rVV10 repeated a few. The other methods are single points at its structures. A molecule H–Y splits across a bond M–X, to give M–Y and X–H. It reacts, with no second one to help it, and energies have no zero-point term. A top is a path's highest saddle, and its barrier counts from the lowest minimum found before it, inside the film. A lowest value is among the few bonds that DFT repeated, and a typical one is a mean over about three near the potential's median. Energies over the free gas include the strain of making room in a cell of fixed volume, which a surface would spare, and which can outweigh the bonds' own energies in a dense film or for a large molecule. At a metal, Y usually ends among several cations, of which M is only one and needn't be the nearest, so a film's different bonds can give much the same products. In a silicate X may have no second Si, so that the reaction there cuts no bridge between two Si. These reactions missed our thin check against measurements: the lowest energies of reaction were about 1.1 eV (530%) too low, the measured ones lay between our lowest and typical ones, and one of three orders was wrong. In small molecules all four functionals put such tops about 0.2 eV (15%) under CCSD(T)'s, so their agreement doesn't bound the error. A typical value is also unsure by about 0.2 eV (11 to 27%), from the choice of bonds. In films with a metal, a harder search moved values by up to 0.4 eV (about half their size), and a large molecule's typical ones by far more."], "members": [{"member": "H₂", "r²SCAN+rVV10": 2.84, "r²SCAN": 2.85, "rev-vdW-DF2": 2.83, "PBE0-D3(BJ)": 2.9}, {"member": "NH₃", "note": "Of the 6 bonds studied, the molecule splits at another bond first at 1.", "r²SCAN+rVV10": 1.99, "r²SCAN": 1.97, "rev-vdW-DF2": 1.86, "PBE0-D3(BJ)": 1.99}, {"member": "H₂O", "r²SCAN+rVV10": 1.92, "r²SCAN": 1.92, "rev-vdW-DF2": 1.83, "PBE0-D3(BJ)": 1.97}, {"member": "CH₃OH", "r²SCAN+rVV10": 1.82, "r²SCAN": 1.82, "rev-vdW-DF2": 1.73, "PBE0-D3(BJ)": 1.86}, {"member": "HF", "r²SCAN+rVV10": 1.75, "r²SCAN": 1.75, "rev-vdW-DF2": 1.72, "PBE0-D3(BJ)": 1.88}, {"member": "H₂S", "r²SCAN+rVV10": 2.18, "r²SCAN": 2.19, "rev-vdW-DF2": 2.12, "PBE0-D3(BJ)": 2.23}, {"member": "HCl", "r²SCAN+rVV10": 1.5, "r²SCAN": 1.52, "rev-vdW-DF2": 1.48, "PBE0-D3(BJ)": 1.59}, {"member": "HBr", "r²SCAN+rVV10": 1.31, "r²SCAN": 1.32, "rev-vdW-DF2": 1.31, "PBE0-D3(BJ)": 1.38}], "agreement": {"margin": 0.1, "all methods": {"on_each_member's_sign": {"agree": 8, "disagree": 0}, "on_each_pair's_order": {"agree": 24, "disagree": 0, "too_close_to_tell": 4}}, "r²SCAN against r²SCAN+rVV10": {"on_each_member's_sign": {"agree": 8, "disagree": 0}, "on_each_pair's_order": {"agree": 25, "disagree": 0, "too_close_to_tell": 3}, "mean_difference": 0.00375, "mean_absolute_difference_as_percent_of_the_mean_size": 0.5, "mean_absolute_difference_in_changes_between_members_as_percent_of_their_mean_size": 2.5}, "rev-vdW-DF2 against r²SCAN+rVV10": {"on_each_member's_sign": {"agree": 8, "disagree": 0}, "on_each_pair's_order": {"agree": 25, "disagree": 0, "too_close_to_tell": 3}, "mean_difference": -0.0537, "mean_absolute_difference_as_percent_of_the_mean_size": 2.8, "mean_absolute_difference_in_changes_between_members_as_percent_of_their_mean_size": 10.4}, "PBE0-D3(BJ) against r²SCAN+rVV10": {"on_each_member's_sign": {"agree": 8, "disagree": 0}, "on_each_pair's_order": {"agree": 24, "disagree": 0, "too_close_to_tell": 4}, "mean_difference": 0.0612, "mean_absolute_difference_as_percent_of_the_mean_size": 3.2, "mean_absolute_difference_in_changes_between_members_as_percent_of_their_mean_size": 8.2}}}, {"quantity": "the lowest energy of reaction, in eV", "methods_and_checks": ["Plane-wave PAW DFT in VASP 6.6.1, at Γ, in periodic amorphous cells with no surface, which a learned potential quenched or annealed and DFT relaxed. The learned potential PET-MAD searched the bonds, and r²SCAN+rVV10 repeated a few. The other methods are single points at its structures. A molecule H–Y splits across a bond M–X, to give M–Y and X–H. It reacts, with no second one to help it, and energies have no zero-point term. A top is a path's highest saddle, and its barrier counts from the lowest minimum found before it, inside the film. A lowest value is among the few bonds that DFT repeated, and a typical one is a mean over about three near the potential's median. Energies over the free gas include the strain of making room in a cell of fixed volume, which a surface would spare, and which can outweigh the bonds' own energies in a dense film or for a large molecule. At a metal, Y usually ends among several cations, of which M is only one and needn't be the nearest, so a film's different bonds can give much the same products. In a silicate X may have no second Si, so that the reaction there cuts no bridge between two Si. These reactions missed our thin check against measurements: the lowest energies of reaction were about 1.1 eV (530%) too low, the measured ones lay between our lowest and typical ones, and one of three orders was wrong. In small molecules all four functionals put such tops about 0.2 eV (15%) under CCSD(T)'s, so their agreement doesn't bound the error. A typical value is also unsure by about 0.2 eV (11 to 27%), from the choice of bonds. In films with a metal, a harder search moved values by up to 0.4 eV (about half their size), and a large molecule's typical ones by far more."], "members": [{"member": "H₂", "r²SCAN+rVV10": -0.13, "r²SCAN": -0.3, "rev-vdW-DF2": -0.15, "PBE0-D3(BJ)": -0.16}, {"member": "NH₃", "r²SCAN+rVV10": -0.8, "r²SCAN": -0.84, "rev-vdW-DF2": -0.74, "PBE0-D3(BJ)": -0.75}, {"member": "H₂O", "r²SCAN+rVV10": -1.42, "r²SCAN": -1.49, "rev-vdW-DF2": -1.3, "PBE0-D3(BJ)": -1.28}, {"member": "CH₃OH", "r²SCAN+rVV10": -1.4, "r²SCAN": -1.32, "rev-vdW-DF2": -1.3, "PBE0-D3(BJ)": -1.28}, {"member": "HF", "r²SCAN+rVV10": -1.73, "r²SCAN": -1.86, "rev-vdW-DF2": -1.6, "PBE0-D3(BJ)": -1.55}, {"member": "H₂S", "r²SCAN+rVV10": -0.81, "r²SCAN": -0.77, "rev-vdW-DF2": -0.78, "PBE0-D3(BJ)": -0.8}, {"member": "HCl", "r²SCAN+rVV10": -1.25, "r²SCAN": -1.25, "rev-vdW-DF2": -1.18, "PBE0-D3(BJ)": -1.19}, {"member": "HBr", "r²SCAN+rVV10": -1.2, "r²SCAN": -1.17, "rev-vdW-DF2": -1.15, "PBE0-D3(BJ)": -1.19}], "agreement": {"margin": 0.1, "all methods": {"on_each_member's_sign": {"agree": 8, "disagree": 0}, "on_each_pair's_order": {"agree": 21, "disagree": 0, "too_close_to_tell": 7}}, "r²SCAN against r²SCAN+rVV10": {"on_each_member's_sign": {"agree": 8, "disagree": 0}, "on_each_pair's_order": {"agree": 24, "disagree": 0, "too_close_to_tell": 4}, "mean_difference": -0.0325, "mean_absolute_difference_as_percent_of_the_mean_size": 6.4, "mean_absolute_difference_in_changes_between_members_as_percent_of_their_mean_size": 18.2}, "rev-vdW-DF2 against r²SCAN+rVV10": {"on_each_member's_sign": {"agree": 8, "disagree": 0}, "on_each_pair's_order": {"agree": 25, "disagree": 0, "too_close_to_tell": 3}, "mean_difference": 0.0675, "mean_absolute_difference_as_percent_of_the_mean_size": 6.6, "mean_absolute_difference_in_changes_between_members_as_percent_of_their_mean_size": 10.3}, "PBE0-D3(BJ) against r²SCAN+rVV10": {"on_each_member's_sign": {"agree": 8, "disagree": 0}, "on_each_pair's_order": {"agree": 21, "disagree": 0, "too_close_to_tell": 7}, "mean_difference": 0.0675, "mean_absolute_difference_as_percent_of_the_mean_size": 6.9, "mean_absolute_difference_in_changes_between_members_as_percent_of_their_mean_size": 15.3}}}, {"quantity": "a typical top over the free gas, in eV", "methods_and_checks": ["Plane-wave PAW DFT in VASP 6.6.1, at Γ, in periodic amorphous cells with no surface, which a learned potential quenched or annealed and DFT relaxed. The learned potential PET-MAD searched the bonds, and r²SCAN+rVV10 repeated a few. The other methods are single points at its structures. A molecule H–Y splits across a bond M–X, to give M–Y and X–H. It reacts, with no second one to help it, and energies have no zero-point term. A top is a path's highest saddle, and its barrier counts from the lowest minimum found before it, inside the film. A lowest value is among the few bonds that DFT repeated, and a typical one is a mean over about three near the potential's median. Energies over the free gas include the strain of making room in a cell of fixed volume, which a surface would spare, and which can outweigh the bonds' own energies in a dense film or for a large molecule. At a metal, Y usually ends among several cations, of which M is only one and needn't be the nearest, so a film's different bonds can give much the same products. In a silicate X may have no second Si, so that the reaction there cuts no bridge between two Si. These reactions missed our thin check against measurements: the lowest energies of reaction were about 1.1 eV (530%) too low, the measured ones lay between our lowest and typical ones, and one of three orders was wrong. In small molecules all four functionals put such tops about 0.2 eV (15%) under CCSD(T)'s, so their agreement doesn't bound the error. A typical value is also unsure by about 0.2 eV (11 to 27%), from the choice of bonds. In films with a metal, a harder search moved values by up to 0.4 eV (about half their size), and a large molecule's typical ones by far more."], "members": [{"member": "H₂", "note": "It's over 3 bonds.", "r²SCAN+rVV10": 3.01, "r²SCAN": 3.1, "rev-vdW-DF2": 3.03, "PBE0-D3(BJ)": 3.04}, {"member": "NH₃", "note": "It's over 2 bonds. Of the 3 typical bonds studied, the molecule splits at another bond first at 1.", "r²SCAN+rVV10": 2.25, "r²SCAN": 2.49, "rev-vdW-DF2": 2.26, "PBE0-D3(BJ)": 2.37}, {"member": "H₂O", "note": "It's over 3 bonds.", "r²SCAN+rVV10": 1.78, "r²SCAN": 1.96, "rev-vdW-DF2": 1.79, "PBE0-D3(BJ)": 1.94}, {"member": "CH₃OH", "note": "It's over 3 bonds.", "r²SCAN+rVV10": 1.86, "r²SCAN": 2.21, "rev-vdW-DF2": 1.9, "PBE0-D3(BJ)": 2.03}, {"member": "HF", "note": "It's over 3 bonds.", "r²SCAN+rVV10": 1.41, "r²SCAN": 1.54, "rev-vdW-DF2": 1.46, "PBE0-D3(BJ)": 1.61}, {"member": "H₂S", "note": "It's over 3 bonds.", "r²SCAN+rVV10": 2.3, "r²SCAN": 2.59, "rev-vdW-DF2": 2.31, "PBE0-D3(BJ)": 2.36}, {"member": "HCl", "note": "It's over 3 bonds.", "r²SCAN+rVV10": 1.6, "r²SCAN": 1.85, "rev-vdW-DF2": 1.62, "PBE0-D3(BJ)": 1.72}, {"member": "HBr", "note": "It's over 3 bonds.", "r²SCAN+rVV10": 1.53, "r²SCAN": 1.8, "rev-vdW-DF2": 1.56, "PBE0-D3(BJ)": 1.58}], "agreement": {"margin": 0.1, "all methods": {"on_each_member's_sign": {"agree": 8, "disagree": 0}, "on_each_pair's_order": {"agree": 24, "disagree": 0, "too_close_to_tell": 4}}, "r²SCAN against r²SCAN+rVV10": {"on_each_member's_sign": {"agree": 8, "disagree": 0}, "on_each_pair's_order": {"agree": 25, "disagree": 0, "too_close_to_tell": 3}, "mean_difference": 0.225, "mean_absolute_difference_as_percent_of_the_mean_size": 11.4, "mean_absolute_difference_in_changes_between_members_as_percent_of_their_mean_size": 17.0}, "rev-vdW-DF2 against r²SCAN+rVV10": {"on_each_member's_sign": {"agree": 8, "disagree": 0}, "on_each_pair's_order": {"agree": 24, "disagree": 0, "too_close_to_tell": 4}, "mean_difference": 0.0237, "mean_absolute_difference_as_percent_of_the_mean_size": 1.2, "mean_absolute_difference_in_changes_between_members_as_percent_of_their_mean_size": 2.9}, "PBE0-D3(BJ) against r²SCAN+rVV10": {"on_each_member's_sign": {"agree": 8, "disagree": 0}, "on_each_pair's_order": {"agree": 24, "disagree": 0, "too_close_to_tell": 4}, "mean_difference": 0.114, "mean_absolute_difference_as_percent_of_the_mean_size": 5.8, "mean_absolute_difference_in_changes_between_members_as_percent_of_their_mean_size": 12.2}}}, {"quantity": "a typical barrier, in eV", "methods_and_checks": ["Plane-wave PAW DFT in VASP 6.6.1, at Γ, in periodic amorphous cells with no surface, which a learned potential quenched or annealed and DFT relaxed. The learned potential PET-MAD searched the bonds, and r²SCAN+rVV10 repeated a few. The other methods are single points at its structures. A molecule H–Y splits across a bond M–X, to give M–Y and X–H. It reacts, with no second one to help it, and energies have no zero-point term. A top is a path's highest saddle, and its barrier counts from the lowest minimum found before it, inside the film. A lowest value is among the few bonds that DFT repeated, and a typical one is a mean over about three near the potential's median. Energies over the free gas include the strain of making room in a cell of fixed volume, which a surface would spare, and which can outweigh the bonds' own energies in a dense film or for a large molecule. At a metal, Y usually ends among several cations, of which M is only one and needn't be the nearest, so a film's different bonds can give much the same products. In a silicate X may have no second Si, so that the reaction there cuts no bridge between two Si. These reactions missed our thin check against measurements: the lowest energies of reaction were about 1.1 eV (530%) too low, the measured ones lay between our lowest and typical ones, and one of three orders was wrong. In small molecules all four functionals put such tops about 0.2 eV (15%) under CCSD(T)'s, so their agreement doesn't bound the error. A typical value is also unsure by about 0.2 eV (11 to 27%), from the choice of bonds. In films with a metal, a harder search moved values by up to 0.4 eV (about half their size), and a large molecule's typical ones by far more."], "members": [{"member": "H₂", "note": "It's over 3 bonds.", "r²SCAN+rVV10": 3.05, "r²SCAN": 3.05, "rev-vdW-DF2": 3.06, "PBE0-D3(BJ)": 3.09}, {"member": "NH₃", "note": "It's over 2 bonds. Of the 3 typical bonds studied, the molecule splits at another bond first at 1.", "r²SCAN+rVV10": 2.04, "r²SCAN": 2.04, "rev-vdW-DF2": 1.95, "PBE0-D3(BJ)": 2.11}, {"member": "H₂O", "note": "It's over 3 bonds.", "r²SCAN+rVV10": 2.12, "r²SCAN": 2.12, "rev-vdW-DF2": 2.02, "PBE0-D3(BJ)": 2.2}, {"member": "CH₃OH", "note": "It's over 3 bonds.", "r²SCAN+rVV10": 2.07, "r²SCAN": 2.08, "rev-vdW-DF2": 2.01, "PBE0-D3(BJ)": 2.17}, {"member": "HF", "note": "It's over 3 bonds.", "r²SCAN+rVV10": 1.91, "r²SCAN": 1.92, "rev-vdW-DF2": 1.92, "PBE0-D3(BJ)": 2.03}, {"member": "H₂S", "note": "It's over 3 bonds.", "r²SCAN+rVV10": 2.55, "r²SCAN": 2.56, "rev-vdW-DF2": 2.51, "PBE0-D3(BJ)": 2.62}, {"member": "HCl", "note": "It's over 3 bonds.", "r²SCAN+rVV10": 2.08, "r²SCAN": 2.1, "rev-vdW-DF2": 2.09, "PBE0-D3(BJ)": 2.18}, {"member": "HBr", "note": "It's over 3 bonds.", "r²SCAN+rVV10": 1.77, "r²SCAN": 1.77, "rev-vdW-DF2": 1.78, "PBE0-D3(BJ)": 1.83}], "agreement": {"margin": 0.1, "all methods": {"on_each_member's_sign": {"agree": 8, "disagree": 0}, "on_each_pair's_order": {"agree": 19, "disagree": 0, "too_close_to_tell": 9}}, "r²SCAN against r²SCAN+rVV10": {"on_each_member's_sign": {"agree": 8, "disagree": 0}, "on_each_pair's_order": {"agree": 22, "disagree": 0, "too_close_to_tell": 6}, "mean_difference": 0.00625, "mean_absolute_difference_as_percent_of_the_mean_size": 0.3, "mean_absolute_difference_in_changes_between_members_as_percent_of_their_mean_size": 1.9}, "rev-vdW-DF2 against r²SCAN+rVV10": {"on_each_member's_sign": {"agree": 8, "disagree": 0}, "on_each_pair's_order": {"agree": 19, "disagree": 0, "too_close_to_tell": 9}, "mean_difference": -0.0313, "mean_absolute_difference_as_percent_of_the_mean_size": 1.9, "mean_absolute_difference_in_changes_between_members_as_percent_of_their_mean_size": 12.3}, "PBE0-D3(BJ) against r²SCAN+rVV10": {"on_each_member's_sign": {"agree": 8, "disagree": 0}, "on_each_pair's_order": {"agree": 21, "disagree": 0, "too_close_to_tell": 7}, "mean_difference": 0.08, "mean_absolute_difference_as_percent_of_the_mean_size": 3.6, "mean_absolute_difference_in_changes_between_members_as_percent_of_their_mean_size": 6.9}}}, {"quantity": "a typical energy of reaction, in eV", "methods_and_checks": ["Plane-wave PAW DFT in VASP 6.6.1, at Γ, in periodic amorphous cells with no surface, which a learned potential quenched or annealed and DFT relaxed. The learned potential PET-MAD searched the bonds, and r²SCAN+rVV10 repeated a few. The other methods are single points at its structures. A molecule H–Y splits across a bond M–X, to give M–Y and X–H. It reacts, with no second one to help it, and energies have no zero-point term. A top is a path's highest saddle, and its barrier counts from the lowest minimum found before it, inside the film. A lowest value is among the few bonds that DFT repeated, and a typical one is a mean over about three near the potential's median. Energies over the free gas include the strain of making room in a cell of fixed volume, which a surface would spare, and which can outweigh the bonds' own energies in a dense film or for a large molecule. At a metal, Y usually ends among several cations, of which M is only one and needn't be the nearest, so a film's different bonds can give much the same products. In a silicate X may have no second Si, so that the reaction there cuts no bridge between two Si. These reactions missed our thin check against measurements: the lowest energies of reaction were about 1.1 eV (530%) too low, the measured ones lay between our lowest and typical ones, and one of three orders was wrong. In small molecules all four functionals put such tops about 0.2 eV (15%) under CCSD(T)'s, so their agreement doesn't bound the error. A typical value is also unsure by about 0.2 eV (11 to 27%), from the choice of bonds. In films with a metal, a harder search moved values by up to 0.4 eV (about half their size), and a large molecule's typical ones by far more."], "members": [{"member": "H₂", "note": "It's over 3 bonds.", "r²SCAN+rVV10": -0.03, "r²SCAN": -0.19, "rev-vdW-DF2": -0.03, "PBE0-D3(BJ)": -0.07}, {"member": "NH₃", "note": "It's over 3 bonds.", "r²SCAN+rVV10": -0.7, "r²SCAN": -0.74, "rev-vdW-DF2": -0.63, "PBE0-D3(BJ)": -0.64}, {"member": "H₂O", "note": "It's over 3 bonds.", "r²SCAN+rVV10": -1.2, "r²SCAN": -1.28, "rev-vdW-DF2": -1.1, "PBE0-D3(BJ)": -1.09}, {"member": "CH₃OH", "note": "It's over 3 bonds.", "r²SCAN+rVV10": -1.26, "r²SCAN": -1.19, "rev-vdW-DF2": -1.16, "PBE0-D3(BJ)": -1.15}, {"member": "HF", "note": "It's over 3 bonds.", "r²SCAN+rVV10": -1.6, "r²SCAN": -1.72, "rev-vdW-DF2": -1.46, "PBE0-D3(BJ)": -1.44}, {"member": "H₂S", "note": "It's over 3 bonds.", "r²SCAN+rVV10": -0.68, "r²SCAN": -0.65, "rev-vdW-DF2": -0.65, "PBE0-D3(BJ)": -0.69}, {"member": "HCl", "note": "It's over 3 bonds.", "r²SCAN+rVV10": -1.11, "r²SCAN": -1.12, "rev-vdW-DF2": -1.04, "PBE0-D3(BJ)": -1.05}, {"member": "HBr", "note": "It's over 3 bonds.", "r²SCAN+rVV10": -1.02, "r²SCAN": -0.99, "rev-vdW-DF2": -0.96, "PBE0-D3(BJ)": -1.01}], "agreement": {"margin": 0.1, "all methods": {"on_each_member's_sign": {"agree": 7, "disagree": 0, "too_close_to_tell": 1}, "on_each_pair's_order": {"agree": 22, "disagree": 0, "too_close_to_tell": 6}}, "r²SCAN against r²SCAN+rVV10": {"on_each_member's_sign": {"agree": 7, "disagree": 0, "too_close_to_tell": 1}, "on_each_pair's_order": {"agree": 23, "disagree": 0, "too_close_to_tell": 5}, "mean_difference": -0.035, "mean_absolute_difference_as_percent_of_the_mean_size": 7.1, "mean_absolute_difference_in_changes_between_members_as_percent_of_their_mean_size": 17.6}, "rev-vdW-DF2 against r²SCAN+rVV10": {"on_each_member's_sign": {"agree": 7, "disagree": 0, "too_close_to_tell": 1}, "on_each_pair's_order": {"agree": 24, "disagree": 0, "too_close_to_tell": 4}, "mean_difference": 0.0713, "mean_absolute_difference_as_percent_of_the_mean_size": 7.5, "mean_absolute_difference_in_changes_between_members_as_percent_of_their_mean_size": 9.4}, "PBE0-D3(BJ) against r²SCAN+rVV10": {"on_each_member's_sign": {"agree": 7, "disagree": 0, "too_close_to_tell": 1}, "on_each_pair's_order": {"agree": 22, "disagree": 0, "too_close_to_tell": 6}, "mean_difference": 0.0575, "mean_absolute_difference_as_percent_of_the_mean_size": 7.4, "mean_absolute_difference_in_changes_between_members_as_percent_of_their_mean_size": 14.9}}}]}